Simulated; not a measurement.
{"formula": "AgInTeSe", "space_group": "I2_12_12_1", "property": "point defect", "of": {"defect": "Te vacancy"}, "method": {"name": "DD-RSH-CAM supercell at one k-point, with the atoms held where r²SCAN+rVV10 left them after a search in PBEsol, and corrected for its size", "program": "VASP 6.6.1, with our DFT code for the band gap and the permittivities, and pydefect 0.10.1 for the correction", "known_error": "Seven anion vacancies' levels were 0.2 eV from measured ones on average."}, "notes": ["Those differ slightly, which adds to the error of any difference between the runs, and can by itself fail a check.", "Charges from +2 to −2 were calculated, in a supercell of 48 atoms whose images lie 11.8 Å apart. There, at one mean-value k-point, away from Γ, VASP relaxed 13 defect structures with PBEsol, and then, with r²SCAN+rVV10, the best at each charge that the defect held. A relaxation stops, often at its first step in the second functional, once it is predicted to gain under 4 meV more in the first or 8 meV in the second, and that gain is counted. One that runs out of steps may have up to 50 meV left. The size correction (after Kumagai and Oba) uses a static permittivity taken as 10.6 to 11.0 by axis. In our DFT code's perturbation theory with r²SCAN a polar vibration is too near zero in frequency to fix the permittivity, and that vibration is taken as real and very soft. That functional gives this crystal a direct gap of only 0.49 eV, so the permittivity is a rough one, from a coarse k-mesh that avoids the points of high symmetry.", "VASP then ran DD-RSH-CAM on six of the defect's structures and on the perfect cell, with the atoms held. Those are the states that were stable in r²SCAN or might become so, and the hybrid hasn't tested any other charge. The valence-band top is the perfect cell's highest level, moved by r²SCAN's step from its k-point to the true top, and the gap of 1.3 eV is DD-RSH-CAM's by our DFT code. These values leave out spin–orbit coupling, which narrows the ground state's gap by 0.13 eV. DD-RSH-CAM's share of exact exchange falls from 100% at short range to 11% at long range, which is the inverse of the crystal's electronic permittivity, and is half way between at 0.4 Å.", "Only the nearest neighbours are listed, so longer bonds may be left out.", "The remaining notes are on the crystal's structure and ground state.", "r²SCAN+rVV10 puts Cu's and Ag's filled d levels too high, so such a compound's gap is typically 0.6 to 1.1 eV too narrow, and can close.", "With spin–orbit coupling a gap in r²SCAN+rVV10 is usually too narrow, so it needn't be nearer the real one than the gap without."], "caution": "Some of these results are doubtful; see the notes after them.", "values": {"host_band_gap_eV": 1.26, "stable_charges": null, "transition_levels": [{"charges": "+2/0", "above_valence_band_eV": 0.41, "below_conduction_band_eV": 0.85}, {"charges": "0/-2", "above_valence_band_eV": null, "below_conduction_band_eV": null}]}, "structure": {"cell": {"a": 6.239, "b": 6.37, "c": 12.242}, "sites": [["Ag", "4c", 0, 0.25, 0.1101], ["In", "4c", 0, 0.25, 0.6203], ["Te", "4a", 0.7618, 0, 0.25], ["Se", "4b", 0.25, 0.9871, 0]], "relaxed_in": "r²SCAN+rVV10", "starting_structure": "a calculated one from the Materials Project"}, "ground_state": {"method": "r²SCAN+rVV10", "program": "our DFT code", "energy_above_hull_meV_per_atom": 11, "magnetic_order": "none"}, "notes_on_the_results": {"notes": ["The study in r²SCAN has these doubts. At a charge of −1 the search missed a lower structure, that of the next charge, so its energy and levels aren't settled. That charge may be the lowest in mid-gap, so the energy there isn't settled. The hybrid ran only on its structures, so a level beside a charge of −1 isn't settled here either.", "As the Fermi level rises through the gap, the defect's charge seems to go from +2 to 0, then −2. (+2/0) lies 0.41 eV above the valence-band top and 0.85 eV below the conduction-band bottom. It takes more than one electron at once (negative U), and there the charge +1 lies 0.57 eV higher. (0/−2) isn't settled, and came out 1.23 eV above the valence-band top and 0.03 eV below the conduction-band bottom. It takes more than one electron at once (negative U), and there the charge −1 lies 0.21 eV higher.", "Counting from the valence-band top, the study from r²SCAN+rVV10's energies, in HSE06's gap of 1.0 eV, has (+2/0) at 0.17 eV; (0/−2) at 0.88 eV. That puts (+2/0) 0.78 eV and (0/−2) 0.07 eV below HSE06's conduction-band bottom. Not all of that study's levels are settled.", "At a charge of +2, its 2 nearest Ag (at first 2.77 Å away) move about 0.6 Å outwards, and its 2 nearest In (at first 2.78 Å away) move about 0.8 Å outwards. At a charge of 0, its 2 nearest Ag (at first 2.77 Å away) move about 0.5 Å outwards, and its 2 nearest In (at first 2.78 Å away) move about 0.65 Å inwards. At a charge of −2, one Ag atom nearby moves 1.1 Å towards the site, and then has 2 In at 2.77 to 3.27 Å, 2 Se at 2.87 to 3.07 Å, 1 Ag at 2.95 Å and 1 Te at 2.98 Å, while one other Ag atom moves 0.9 Å towards the site.", "That near the conduction-band bottom, and at so high a charge, (0/−2) may not lie in the gap at all, given the error of the correction for the cell's size."]}, "run_times": {"this_property": ["Our DFT code, r²SCAN DFPT permittivity and Born charges with their ground state (8 atoms, 147 k-points, further k-points of its own for the field's response): 73 s on 16 vCPUs (AMD EPYC).", "Our DFT code, RPA@r²SCAN dielectric matrix at one q-point with its ground state (8 atoms, 4 k-points, 1,015 empty bands, 150 eV screening cutoff): 29 s on 16 vCPUs (AMD EPYC).", "Our DFT code, DD-RSH-CAM single point (8 atoms, 75 k-points): 98 s on 16 vCPUs (AMD EPYC).", "Our DFT code, DD-RSH-CAM's screened stand-in single point with band energies (8 atoms, 75 k-points, bands at 1 k-point): 1.9 min on 16 vCPUs (AMD EPYC).", "Our DFT code, r²SCAN single point, 2 runs (8 atoms): 9 s (36 k-points) and 19 s (147 k-points) on 4 vCPUs (AMD EPYC).", "Our DFT code, r²SCAN single point with band energies, 3 runs (8 atoms): from 8 s (75 k-points, bands at 4 k-points) to 33 s (96 k-points, bands at 95 k-points) on 4 vCPUs, summing to 52 s.", "Our DFT code, HSE06 single point with band energies (8 atoms, 75 k-points, bands at 1 k-point): 1.7 min on 16 vCPUs (AMD EPYC).", "Our DFT code, HSE06 single point (8 atoms, 75 k-points): 45 s on 16 vCPUs (AMD EPYC).", "Our DFT code, r²SCAN DFPT permittivity and Born charges with their ground state (8 atoms, 32 k-points): 5.5 min on 4 vCPUs (AMD EPYC).", "Our DFT code, r²SCAN DFPT Γ-point phonons with their ground state (8 atoms, 32 k-points): 12 min on 4 vCPUs (AMD EPYC 9R45).", "pydefect, finite-size charge corrections, 23 runs: 2 to 3 s each on 4 vCPUs, summing to 50 s.", "Its runs, timed or not, include those on the perfect crystal, and the semilocal search for the defect's structures."]}}